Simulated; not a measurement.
{"formula": "LaPd4Bi4", "space_group": "I4/m", "property": "relaxed structure and formation energy", "method": {"name": "r²SCAN+rVV10", "program": "dft"}, "notes": ["A learned potential took the relaxation's first steps, and DFT finished it. No distortion of lower symmetry was looked for, except any that an order of spins or orbitals brings, so the crystal may be unstable against one.", "The hull is built from a list of measured and predicted phases of these elements, in the same method. Most of those were relaxed by a learned potential and then loosely by DFT, which in a few left the potential's cell as it was.", "In our tests the cohesive energies of 22 transition metals missed by 0.4 eV per atom on average, and a compound carries its elements' errors in proportion.", "Without spin–orbit coupling, which lowers free atoms of Tl, Pb, Bi and Po, the cohesive energy is too high.", "The states at the Fermi level are averaged over about 0.1 eV.", "The formation energy is relative to double hcp La, fcc Pd (ferromagnetic in r²SCAN+rVV10, unlike the real metal; the moments lower that metal by about 10 meV per Pd atom) and rhombohedral Bi.", "Our list of phases has no other structure of this formula, so none was compared."], "values": {"formation_energy_eV_per_atom": -0.474, "energy_above_hull_meV_per_atom": 95, "cohesive_energy_eV_per_atom": 4.05, "band_gap_eV": 0.0, "states_at_fermi_level_per_eV_per_atom": 0.49, "unenhanced_sommerfeld_coefficient_mJ_per_K2_per_mol_of_atoms": 1.16, "density_g_per_cm3": 10.38, "volume_Å3_per_atom": 24.89, "magnetic_order": "none", "formation_energy_with_spin_orbit_eV_per_atom": -0.438, "band_gap_with_spin_orbit_eV": 0.0, "states_at_fermi_level_with_spin_orbit_per_eV_per_atom": 0.48, "dimensions_of_bonding": 3, "is_polar": false, "nearest_neighbours_Å": {"Pd–Bi": 2.72, "La–Pd": 3.09}, "neighbours": {"La": "8 Pd at 3.09 Å and 4 Bi at 3.64 Å", "Pd": "4 Bi (1 at 2.72, 1 at 2.75 and 2 at 2.83 Å), 2 Pd at 2.87 Å and 2 La at 3.09 Å", "Bi": "4 Pd (1 at 2.72, 1 at 2.75 and 2 at 2.83 Å), 2 Bi at 3.48 Å and 1 La at 3.64 Å"}, "lowest_mixture_of_other_formulas": [{"formula": "PdBi", "space_group": "P6_3/mmc", "share_of_atoms": 0.667, "formation_energy_eV_per_atom": -0.306, "structure_is_from": "the Materials Project"}, {"formula": "LaPdBi", "space_group": "F-43m", "share_of_atoms": 0.333, "formation_energy_eV_per_atom": -1.094, "structure_is_from": "the Materials Project"}], "energy_above_that_mixture_meV_per_atom": 95}, "structure": {"cell": {"a": 9.819, "c": 4.647}, "sites": [["La", "2a", 0, 0, 0], ["Pd", "8h", 0.3051, 0.4302, 0], ["Bi", "8h", 0.1523, 0.6618, 0]], "relaxed_in": "r²SCAN+rVV10", "before_relaxation": {"source": "a calculated one from the Alexandria database", "space_group": "I4/m", "cell": {"a": 9.985, "c": 4.671}, "sites": [["La", "2a", 0, 0, 0], ["Pd", "8h", 0.3064, 0.4306, 0], ["Bi", "8h", 0.153, 0.6611, 0]]}}, "notes_on_the_results": {"notes": ["The values with spin–orbit coupling rest on a further run, with no atom moved. All the others leave it out. In our tests on four compounds of Pb, formation energies lay 0.12 eV per atom below measured enthalpies on average without the coupling, and 0.03 below with it. The coupling's change in the states at the Fermi level is only rough, above all near a band's edge, since its tetrahedra aren't corrected for the bands' curvature.", "No lower state came from starting with parallel spins."], "on_the_method": {"known_error": "On compounds with a large volume per atom in our tests, it missed measured formation enthalpies by 0.06 eV per atom and volumes by 1.7% on average. Its competing phases and elements may have used any of our builds. Put on one zero, their energies agreed within 0.13 meV per atom in nine of ten, but about one magnetic run in fifty ended in another state."}}, "run_times": {"relaxation_and_ground_state": ["The learned potential PET-MAD, first guess at the structure, which DFT may not use (9 atoms): 10 s on 4 vCPUs (Intel Xeon).", "r²SCAN+rVV10 single point, 4 runs (9 atoms): from 10 s (160 k-points, light settings) to 15 s (160 k-points, spin-polarised, light settings) on 4 vCPUs, summing to 51 s.", "r²SCAN+rVV10 single point (9 atoms, 375 k-points): 7 s on 16 vCPUs (AMD EPYC).", "r²SCAN+rVV10 relaxation (9 atoms, 160 k-points, 6 steps): 10 s on 16 vCPUs (AMD EPYC).", "r²SCAN+rVV10 single point with band energies (9 atoms, 192 k-points, bands at 166 k-points): 13 s on 16 vCPUs (AMD EPYC).", "r²SCAN+rVV10 single point with density of states (9 atoms, 81 k-points, 648-point k-mesh for the density of states): 7 s on 16 vCPUs (AMD EPYC).", "r²SCAN+rVV10+SOC single point with density of states (9 atoms, 81 k-points, 648-point k-mesh for the density of states): 20 s on 16 vCPUs (AMD EPYC).", "Together these used 19 vCPU-minutes."]}}